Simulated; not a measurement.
{"title": "A matched pair for the selective deposition of Ru: Ru(EtCp)₂, with AcOH as the inhibitor, on Co(0001) and on SiOCH", "precursor": "Ru(EtCp)₂ [bis(ethylcyclopentadienyl)ruthenium]", "inhibitor": "AcOH [acetic acid]", "co-reactant": "H₂ [hydrogen]", "series": ["Selective deposition: Ru(EtCp)₂ [bis(ethylcyclopentadienyl)ruthenium], after AcOH [acetic acid], on two surfaces. The first is each member in turn, and the second is methylated amorphous SiO₂ (a model of SiOCH), with 2.8 Si–CH₃ and 1.4 OH per nm²", "Selective deposition: Ru(EtCp)₂ [bis(ethylcyclopentadienyl)ruthenium], after each inhibitor, on two surfaces. The first is bare Co(0001), and the second is methylated amorphous SiO₂ (a model of SiOCH), with 2.8 Si–CH₃ and 1.4 OH per nm²"], "method": "Plane-wave PAW DFT, on periodic slabs. Learned potentials quenched any glass and proposed the poses and paths, and r²SCAN+rVV10 refined the lowest, so it gives the structures, bond lengths and charges. The other functionals' energies are single points on those structures, with hybrids only where the slab has a gap. A lower pose or path may exist, and only a few sorts of first reaction were searched. On a layer those were up to three sorts at what is left of the surface, and one attack on the inhibitor.", "known_errors": "Such calculations failed our test of whether they predict a measured selectivity. A kinetic rule, which we fixed beforehand, turned their energies into a call of growth on one surface, on the other, or with no selectivity. It was right for 22 of 50 published cases (44%), where always saying “no selectivity” is right for 25. Of the 25 selective cases it got 6 and had 3 backwards, and it called 9 of the other 25 selective. Where all the functionals agreed it was right for 19 of 38. On 24 further cases it got 11, as does that same guess. This tests the slabs, the energies and that rule together, and says nothing of any one energy's accuracy. The simpler comparisons of rates that are given here weren't tested themselves, and neither they nor the methods' agreement should be read as a forecast of whether or where a film grows. Each surface is one small, ideal patch, which is taken to stay as it is. A rate is that of the most reactive site that was found, however scarce, so a face with few such sites can seem as reactive as one with many. Steps, grain boundaries, dirt, later reactions, the precursor's decomposition in the gas and the growth of nuclei are left out, so a ratio of first steps' rates isn't a film's selectivity. This method's transition states missed our check against measurements: r²SCAN+rVV10 put 18 of 19, mostly of small molecules on silicon and metals, lower against the gas than experiments do, and was off by 0.38 eV on average (76% of their mean size, or 3.7 decades in a rate at 250 °C), and rev-vdW-DF2 by 0.30 eV (59%). A second check judged r²SCAN+rVV10's mean errors by pass marks that we fixed beforehand. Its measurements are mostly of small molecules, and its desorptions mostly of weakly bound ones, near 200 K. The 55 free-energy barriers to desorption from metals were 22% off, mostly too high, which passes, but is no better than guessing one value for all (rev-vdW-DF2 was 30% off, mostly too low, and misses). Without Au and Ag r²SCAN+rVV10's error is 32%, which would miss. The 31 on bare oxides and graphite were 18% off, which passes (rev-vdW-DF2 was 29% off, and misses). The 20 prefactors of desorption were 1.5 decades off, mostly too high, which only just passes, but is no better than guessing one value for all. The 16 free-energy barriers to a first reaction on metals were 26% off, mostly too low, which misses (rev-vdW-DF2 was 26% off, mostly too low, and misses). The 14 free-energy barriers to a layer's decomposition on metals were 51% off, mostly too high, which misses, and is no better than guessing one value for all (rev-vdW-DF2 was 50% off, and misses). The worst was four times too high, in a perfect layer that left its fragments no free site, and 3 more layers gave no value. The 10 chances that a precursor reacts at a collision were 4.2 decades off, too high in 8, which misses, and is no better than guessing one value for all (rev-vdW-DF2 was 4.0 decades off, too high in 8, and misses). About half of those references are our estimates from the dose that saturates a face, whereas the calculation is for its best site. The 12 chances that H₂ or CH₄ reacts at a collision with a metal were 1.6 decades off, too high in 12, which passes (rev-vdW-DF2 was 1.0 decades off, too high in 10, and passes). The 43 full layers' densities were 27% off, which misses. On metals the outcome was right for 42 of 43 molecules that react on heating, and 18 of 27 that leave whole, which misses. Another 5 of its slowest cases hadn't ended. No rate was checked for a precursor of Mo, Ru or Hf, on a native oxide, or for any precursor on a layer. The SiOCH slab may not be in its lowest form. ", "definitions": "Energies are electronic ones, in eV, with no zero-point term. A binding energy, a top and a reaction energy count from the surface and the molecule apart, and are negative where they lie lower. A reaction's top is its highest saddle, or what stands in for one, and its products may lie higher still. Its barrier is that top above the whole molecule's bound state, as it's given. No barrier was searched between that state and the gas or a path's start, so the desorption barrier is taken as the binding's size. A reaction's values are those of the site where its path was followed, and its product may lie lower at another. A table of the fastest reaction's rates takes each method's own fastest at each temperature. But on a layer each reaction's way in from the gas was followed too, and gives the top where it's the harder step. A layer's loss counts from the intact layer, with any co-reactant apart. It's that of one of the better-held molecules, so a weaker one may go sooner, and the last ones later. A method that has no value for it is given r²SCAN+rVV10's in the fates. Those and the uptakes are a freshly dosed layer's, before any co-reactant. A star marks what is bound to the surface, and ·H a molecule or ligand that has taken up a hydrogen.", "rates": {"about": "Rates are by transition-state theory, from each named method's energies on r²SCAN+rVV10's structures, with a value for each temperature. The spread is the range of the methods' logarithms. rev-vdW-DF2 and optB88-vdW are close kin, so their agreement shows little. Gases are ideal, with their translation, rigid rotation, symmetry number and spin. Calculated vibrations are r²SCAN+rVV10's harmonic ones, of the whole molecule and of the surface's light atoms that it engages. A small imaginary one counts as real, and any under 50 cm⁻¹ is raised to that. Estimated vibrations come from a rule of ours, which turns a gas's rigid motions into soft vibrations and is fitted to calculated ones, so their prefactors are only typical ones. On 919 calculated states, most of them outside that fit, it misses the free energy's thermal part by 12% on average (about 13-fold in a rate at 280 °C), and by far more with bulky ligands, so it's shifted to match a like calculated state where there is one. For a bulky precursor that is bonded or reacting on an insulator's layer, that shift instead comes from fits of ours to how tightly its structure is held, made on about 4,000 calculated states. With each face left out in turn, they miss those states' thermal part by 5% on average (about threefold in a rate at 250 °C). They're less sure in the most crowded states, and at a top that is no saddle. On a conductor's layer the same fits are used, and are less sure, since they were made on insulators. They're corrected there by half of their mean miss on the clean face, for that precursor or else for others. Every site is taken to cover 0.2 nm², to match the calculated one, to ignore its neighbours and to trap each molecule that strikes it while it's empty. Desorption follows from that by detailed balance. “At once” marks a constant over kT/h, about 10¹³ s⁻¹, where this theory fails and no spread is given. A reaction's rate is how fast an unreacted site is converted for good, if that were its only reaction. A product can fall back until its by-product leaves, or until a further step uses it up, which is assumed to take a second. Only the time that a site spends unreacted is counted, so a rate can exceed that step's. A layer's group that leaves as a molecule counts as lost only once it's in the gas. An H atom that splits off an arriving molecule on a metal is assumed not to return. The rate includes the wait for a molecule, so it can't exceed the collisions, and methods that all reach that limit may still differ on the barrier. Tunnelling, other conformers and a weakly bound molecule's free gliding are left out, so the spread isn't the whole error. These are single steps on an ideal face, and not rates of growth.", "celsius": [150, 250, 350], "pressures_Pa": {"precursor": 10, "inhibitor": 100, "co-reactant": 100}}, "surfaces": {"Co(0001)": {"is": "bare Co(0001)", "work_function_eV": {"r²SCAN+rVV10": 5.11}}, "SiOCH": {"is": "methylated amorphous SiO₂ (a model of SiOCH), with 2.8 Si–CH₃ and 1.4 OH per nm²", "note": "This is one patch of 1.5 nm² of one glass, whose sites differ from each other and from other patches'. It has strained small rings, and hollows about 5 Å deep. Its methyls are all on top, where a real low-k film also has them inside, and often pores.", "slab's_band_edges_from_the_vacuum_eV": {"r²SCAN+rVV10": {"highest_filled": -7.73, "lowest_empty": -1.43}, "HSE06-D3(BJ)": {"highest_filled": -8.57, "lowest_empty": -1.24}}}}, "precursor_on_the_clean_surfaces": {"Co(0001)": {"cell": "0.84 nm², 64 atoms before the gas, 3×3 k-points and 510 eV", "doubts": ["Some of these results are doubtful; see the notes after them."], "whole_molecule": {"held_by": "2 bonds between its C and the face's Co", "shortest_distances_Å": {"its C to the face's Co": 2.28}, "its_most_stretched_bond": "C–H, by 4%", "bader_charge_of_the_bound_molecule_e": -0.12, "binding_energy_eV": {"r²SCAN+rVV10": -1.3, "rev-vdW-DF2": -1.02, "optB88-vdW": -1.13, "spread": "0.28 eV (22%)"}, "vibrations": "calculated", "desorption": {"log10_prefactor_per_second_at_250_C": 17.5, "log10_rate_constant_per_second": {"r²SCAN+rVV10": [2.3, 5.3, 7.2], "rev-vdW-DF2": [5.6, 7.9, 9.5], "optB88-vdW": [4.3, 6.9, 8.6], "spread": [3.3, 2.6, 2.3]}}}, "fastest_reaction_by_r²SCAN+rVV10_at_250_C": {"equation": "Ru(EtCp)₂ → Ru(EtCp)* + EtCp*", "doubts": ["Some of these results are doubtful; see the notes after them."], "sort": "scission of its Ru–EtCp bond", "lengths_at_its_top_Å": {"Ru–C, parting": 2.29}, "barrier_eV": {"rev-vdW-DF2": 0.64, "optB88-vdW": 0.68}, "vibrations": "calculated", "log10_prefactor_per_second_at_250_C": 12.4, "notes_on_the_results": {"doubts": ["One of its bonds parts where no saddle was located, so its saddle is that of another stage.", "On its path the molecule comes near its periodic image, so the values include that contact.", "Its reaction energy is that of a lower form of the product, to which no way was calculated."]}}, "other_reactions": [{"equation": "Ru(EtCp)₂ → C₁₄H₁₇Ru* + H*, by C–H scission", "doubts": ["Some of these results are doubtful; see the notes after them."], "notes_on_the_results": {"doubts": ["Its saddle is very loose, or another motion's.", "On its path the molecule comes near its periodic image, so the values include that contact."]}}], "notes_on_the_results": {"doubts": ["The bound molecule comes within 2.6 Å of its periodic image, so its energy includes that contact.", "The lowest pose, at -1.28 eV in r²SCAN+rVV10, has one of the molecule's own bonds open. It isn't taken as the bound molecule, as a reaction's path opens such a bond on its way. That can be easy, and a molecule that settles in that pose is held more firmly, and may face higher barriers, than is given."]}}, "SiOCH": {"cell": "1.45 nm², 109 atoms before the gas, 1×1 k-points and 540 eV", "whole_molecule": {"held_by": "no bond or hydrogen bond, going by distances", "shortest_distances_Å": {"its C to the face's H": 2.1}, "bader_charge_of_the_bound_molecule_e": 0.03, "binding_energy_eV": {"r²SCAN+rVV10": -0.84, "rev-vdW-DF2": -0.77, "optB88-vdW": -1.1, "HSE06-D3(BJ)": -0.97, "ωB97M-V": -0.9, "spread": "0.33 eV (39%)"}, "vibrations": "calculated", "desorption": {"log10_prefactor_per_second_at_250_C": 17.3, "log10_rate_constant_per_second": {"r²SCAN+rVV10": [8.6, 10.3, 11.4], "rev-vdW-DF2": [9.3, 10.9, 11.9], "optB88-vdW": [5.5, 7.8, 9.3], "HSE06-D3(BJ)": [7.0, 9.0, 10.3], "ωB97M-V": [7.8, 9.6, 10.8], "spread": [3.8, 3.1, 2.6]}}}, "fastest_reaction_by_r²SCAN+rVV10_at_250_C": {"equation": "O–H* + Ru(EtCp)₂ → O–Ru(EtCp)* + EtCpH", "doubts": ["Some of these results are doubtful; see the notes after them."], "sort": "exchange of its EtCp with the face's O–H", "lengths_at_its_top_Å": {"O–H, parting": 1.24, "H–C, forming": 1.35, "Ru–O, forming": 2.17}, "barrier_eV": {"r²SCAN+rVV10": 2.02, "rev-vdW-DF2": 1.98, "optB88-vdW": 1.91, "HSE06-D3(BJ)": 2.21, "ωB97M-V": 2.35, "spread": "0.44 eV (22%)"}, "reaction_energy_with_the_by_product_in_the_gas_eV": {"r²SCAN+rVV10": 1.98, "rev-vdW-DF2": 1.89, "optB88-vdW": 1.57, "HSE06-D3(BJ)": 1.96, "ωB97M-V": 2.02, "spread": "0.45 eV (23%)"}, "desorption_barrier_of_the_by_product_eV": {"r²SCAN+rVV10": 1.73, "rev-vdW-DF2": 1.62, "optB88-vdW": 1.71, "HSE06-D3(BJ)": 1.57, "ωB97M-V": 1.57, "spread": "0.16 eV (9%)"}, "vibrations": "calculated", "log10_prefactor_per_second_at_250_C": 12.2, "notes_on_the_results": {"doubts": ["A stretch of its way has no located saddle, and a higher one may lie there."]}}}}, "inhibitor_on_the_clean_surfaces": {"Co(0001)": {"cell": "0.84 nm², 64 atoms before the gas, 3×3 k-points and 540 eV", "whole_molecule": {"held_by": "1 bond between its O and the face's Co", "shortest_distances_Å": {"its O to the face's Co": 2.03}, "its_most_stretched_bond": "O–H, by 3%", "bader_charge_of_the_bound_molecule_e": -0.06, "binding_energy_eV": {"r²SCAN+rVV10": -0.87, "rev-vdW-DF2": -0.72, "optB88-vdW": -0.77, "spread": "0.15 eV (17%)"}, "vibrations": "calculated", "desorption": {"log10_prefactor_per_second_at_250_C": 16.5, "log10_rate_constant_per_second": {"r²SCAN+rVV10": [7.0, 8.9, 10.1], "rev-vdW-DF2": [8.8, 10.3, 11.3], "optB88-vdW": [8.2, 9.8, 10.9], "spread": [1.8, 1.4, 1.2]}}}, "fastest_reaction_by_r²SCAN+rVV10_at_250_C": {"equation": "AcOH → OAc* + H*, by O–H scission", "doubts": ["Some of these results are doubtful; see the notes after them."], "sort": "scission of its O–H bond", "lengths_at_its_top_Å": {"O–H, parting": 1.31}, "bader_charge_of_the_gas's_atoms_at_its_end_e": -1.03, "barrier_eV": {"r²SCAN+rVV10": 0.25, "rev-vdW-DF2": 0.47, "optB88-vdW": 0.5, "spread": "0.25 eV (100%)"}, "vibrations": "calculated", "log10_prefactor_per_second_at_250_C": 12.6, "notes_on_the_results": {"doubts": ["Its reaction energy is that of a lower form of the product, to which no way was calculated."]}}, "log10_rate_of_the_fastest_reaction_per_site_per_second": {"r²SCAN+rVV10": [5.5, 5.5, 5.4], "rev-vdW-DF2": [5.2, 4.7, 4.2], "optB88-vdW": [5.3, 4.8, 4.3], "spread": [0.3, 0.8, 1.2]}, "other_reactions": [{"equation": "AcOH → C₂H₃O₂* + H*, by C–H scission", "doubts": ["Some of these results are doubtful; see the notes after them."], "notes_on_the_results": {"doubts": ["Its reaction energy is that of a lower form of the product, to which no way was calculated."]}}]}, "SiOCH": {"cell": "1.45 nm², 109 atoms before the gas, 1×1 k-points and 540 eV", "doubts": ["Some of these results are doubtful; see the notes after them."], "whole_molecule": {"held_by": "1 hydrogen bond between its O and the face's H and 1 hydrogen bond between its H and the face's O", "shortest_distances_Å": {"its O to the face's H": 1.76, "its H to the face's O": 1.98}, "bader_charge_of_the_bound_molecule_e": 0.01, "binding_energy_eV": {"r²SCAN+rVV10": -0.85, "rev-vdW-DF2": -0.79, "optB88-vdW": -0.95, "HSE06-D3(BJ)": -0.86, "ωB97M-V": -0.85, "spread": "0.16 eV (19%)"}, "vibrations": "calculated", "desorption": {"log10_prefactor_per_second_at_250_C": 17.1, "log10_rate_constant_per_second": {"r²SCAN+rVV10": [8.2, 9.9, 11.1], "rev-vdW-DF2": [8.9, 10.5, 11.5], "optB88-vdW": [7.0, 8.9, 10.2], "HSE06-D3(BJ)": [8.1, 9.9, 11.0], "ωB97M-V": [8.2, 9.9, 11.1], "spread": [1.9, 1.6, 1.3]}}}, "fastest_reaction_by_r²SCAN+rVV10_at_250_C": {"equation": "OH* + AcOH → OAc* + H₂O", "sort": "condensation of its O–H with the face's O–H group", "lengths_at_its_top_Å": {"O–H, parting": 1.18, "Si–O, parting": 1.8, "H–O, forming": 1.21, "Si–O, forming": 1.83}, "barrier_eV": {"r²SCAN+rVV10": 0.83, "rev-vdW-DF2": 0.84, "optB88-vdW": 0.92, "HSE06-D3(BJ)": 0.91, "ωB97M-V": 0.94, "spread": "0.11 eV (13%)"}, "reaction_energy_with_the_by_product_in_the_gas_eV": {"r²SCAN+rVV10": 0.08, "rev-vdW-DF2": 0.09, "optB88-vdW": 0.02, "HSE06-D3(BJ)": 0.06, "ωB97M-V": 0.04, "spread": "0.07 eV"}, "desorption_barrier_of_the_by_product_eV": {"r²SCAN+rVV10": 0.4, "rev-vdW-DF2": 0.36, "optB88-vdW": 0.4, "HSE06-D3(BJ)": 0.39, "ωB97M-V": 0.37, "spread": "0.04 eV (10%)"}, "vibrations": "calculated", "log10_prefactor_per_second_at_250_C": 11.6}, "log10_rate_of_the_fastest_reaction_per_site_per_second": {"r²SCAN+rVV10": [0.1, 0.1, 0.0], "rev-vdW-DF2": [-0.7, -0.6, -0.5], "optB88-vdW": [0.3, 0.2, 0.2], "HSE06-D3(BJ)": [-0.7, -0.6, -0.5], "ωB97M-V": [-1.2, -1.0, -0.9], "spread": [1.5, 1.2, 1.1]}, "other_reactions": [{"equation": "AcOH → OAc* + H*, by O–H scission, opening one of the face's Si–O bonds", "notes_on_the_results": {"doubts": ["At 250 °C its product mostly falls back."]}}], "notes_on_the_results": {"doubts": ["The search for poses also met a reacted state (AcOH → C₂H₄O₂(CH₃)*, with what it took from the face in brackets) at about -1.0 eV in r²SCAN+rVV10, below the bound molecule and every product on the surface that is given. No path to it is given, so the molecule may be held more firmly than these values and rates suggest."]}}}, "inhibitor_layers": {"Co(0001)": {"form": "a layer of C₂H₃O₂ from AcOH, held by O–Co bonds (AcOH → C₂H₃O₂* + ½ H₂)", "molecules_in_the_cell": 10, "molecules_per_nm2": 6.8, "height_Å": 4.5, "bonds_to_the_face": {"O–Co": {"for_each_molecule": 2.7, "mean_Å": 2.07}}, "share_of_the_face_hidden_from_above": 0.98, "widest_opening_from_above_Å": 0.8, "widest_opening_with_one_missing_Å": 2.3, "energy_of_adding_the_first_eV": {"r²SCAN+rVV10": -1.2, "rev-vdW-DF2": -0.88, "optB88-vdW": -0.98, "spread": "0.32 eV (27%)"}, "loss_by_heat": {"equation": "C₂H₃O₂* → C₂H₃O* + O*", "doubts": ["An acid's layer on a metal may also decompose by C–H scission, which wasn't searched, and so may go far sooner than this.", "Some of these results are doubtful; see the notes after them."], "top_eV": {"r²SCAN+rVV10": 1.26, "rev-vdW-DF2": 1.05, "optB88-vdW": 1.11, "spread": "0.21 eV (17%)"}, "reaction_energy_eV": {"r²SCAN+rVV10": 1.1, "rev-vdW-DF2": 0.98, "optB88-vdW": 1.02, "spread": "0.12 eV (11%)"}, "vibrations": "calculated and estimated", "log10_rate_of_crossing_its_top_per_molecule_per_second": {"r²SCAN+rVV10": [-1.2, 1.5, 3.4], "rev-vdW-DF2": [1.4, 3.6, 5.2], "optB88-vdW": [0.6, 3.0, 4.7], "spread": [2.6, 2.1, 1.8]}, "notes_on_the_results": {"doubts": ["By r²SCAN+rVV10 at 250 °C its product mostly falls back, so its rate of crossing is an upper limit on its decomposing by this path.", "In C₂H₃O₂* → C₂H₃O* + O* nothing was followed to the gas. Its products lie where the path ended, which may be far above their lowest places. So the molecule may decompose nearly as fast as it crosses that top."]}}}, "SiOCH": {"form": "a layer of C₂H₃O₂ from AcOH, held by O–Si bonds, in place of some of the face's OH (AcOH + OH* → C₂H₃O₂* + H₂O)", "doubts": ["Some of these results are doubtful; see the notes after them."], "molecules_in_the_cell": 1, "molecules_per_nm2": 0.7, "height_Å": 2.2, "bonds_to_the_face": {"O–Si": {"for_each_molecule": 1.0, "mean_Å": 1.66}}, "share_of_the_face_hidden_from_above": 0.12, "widest_opening_from_above_Å": 12.2, "face's_protons_left_in_the_cell": {"O–H": 1}, "energy_of_adding_the_first_eV": {"r²SCAN+rVV10": 0.01, "rev-vdW-DF2": 0.06, "optB88-vdW": -0.03, "HSE06-D3(BJ)": 0.01, "ωB97M-V": -0.04, "spread": "0.10 eV"}, "loss_by_H₂": {"equation": "C₂H₃O₂* + H₂ → AcOH + H*", "top_eV": {"r²SCAN+rVV10": 1.41, "rev-vdW-DF2": 1.36, "optB88-vdW": 1.42, "HSE06-D3(BJ)": 1.37, "ωB97M-V": 1.59, "spread": "0.23 eV (16%)"}, "reaction_energy_with_the_by_product_in_the_gas_eV": {"r²SCAN+rVV10": 1.08, "rev-vdW-DF2": 0.92, "optB88-vdW": 1.07, "HSE06-D3(BJ)": 0.93, "ωB97M-V": 1.06, "spread": "0.16 eV (15%)"}, "vibrations": "calculated", "log10_rate_per_molecule_per_second": {"r²SCAN+rVV10": [-14.5, -11.2, -8.9], "rev-vdW-DF2": [-13.9, -10.6, -8.4], "optB88-vdW": [-14.7, -11.3, -8.9], "HSE06-D3(BJ)": [-14.0, -10.7, -8.5], "ωB97M-V": [-16.7, -12.9, -10.3], "spread": [2.8, 2.3, 1.9]}}, "notes_on_the_results": {"doubts": ["The layer that we call full hides 12% of the face, not counting the face's own groups, and has an opening 12.2 Å wide. Molecules in another form might fill that."]}}}, "precursor_on_a_full_layer": {"Co(0001)": {"note": "These take the layer as given, though r²SCAN+rVV10 doesn't show it to stay at 250 or 350 °C.", "cell": "1.47 nm², with 182 atoms in the slab and its layer, 2×2 k-points and a cutoff of 540 eV", "whole_molecule": {"held_by": "no bond or hydrogen bond, going by distances", "shortest_distances_Å": {"its H to an inhibitor's H": 2.28}, "height_of_its_Ru_above_the_undisturbed_layer's_highest_heavy_atom_Å": 4.6, "bader_charge_of_the_bound_molecule_e": 0.0, "binding_energy_eV": {"r²SCAN+rVV10": -0.5, "rev-vdW-DF2": -0.57, "optB88-vdW": -0.79, "spread": "0.29 eV (58%)"}, "vibrations": "estimated", "desorption": {"log10_rate_constant_per_second": {"r²SCAN+rVV10": ["at once", "at once", "at once"], "rev-vdW-DF2": [12.7, "at once", "at once"], "optB88-vdW": [10.1, 11.7, 12.7]}}}, "fastest_reaction_by_r²SCAN+rVV10_at_250_C": {"equation": "Ru(EtCp)₂ → C₁₄H₁₇Ru* + H*, by C–H scission", "doubts": ["Some of these results are doubtful; see the notes after them."], "sort": "scission of one of its C–H bonds", "lengths_at_its_top_Å": {"C–H, parting": 1.75}, "barrier_eV": {"r²SCAN+rVV10": 1.98, "rev-vdW-DF2": 2.08, "optB88-vdW": 2.09, "spread": "0.11 eV (6%)"}, "reaction_energy_eV": {"r²SCAN+rVV10": 1.15, "rev-vdW-DF2": 1.27, "optB88-vdW": 1.1, "spread": "0.17 eV (15%)"}, "vibrations": "estimated", "log10_prefactor_per_second_at_250_C": 12.3, "notes_on_the_results": {"doubts": ["By r²SCAN+rVV10 at 250 °C its H could return within a second, so its rate holds only if that H is carried off.", "Its saddle wasn't followed down to the reactants and the products.", "The search moved inhibitors by up to 3.2 Å across the face, and the energies include that. No barrier to those moves was calculated, so the layer may block more than this shows."]}}, "log10_rate_of_the_fastest_reaction_per_site_per_second": {"r²SCAN+rVV10": [-18.6, -15.5], "rev-vdW-DF2": [-18.9, -15.7, -13.5], "optB88-vdW": [-16.4, -13.6, -11.8]}}, "SiOCH": {"cell": "1.45 nm², with 114 atoms in the slab and its layer, 1×1 k-points and a cutoff of 540 eV", "whole_molecule": {"held_by": "no bond or hydrogen bond, going by distances", "shortest_distances_Å": {"its H to the face's O": 2.48}, "height_of_its_Ru_above_the_undisturbed_layer's_highest_heavy_atom_Å": 1.3, "bader_charge_of_the_bound_molecule_e": 0.02, "binding_energy_eV": {"rev-vdW-DF2": -0.62, "optB88-vdW": -0.95, "HSE06-D3(BJ)": -0.8, "ωB97M-V": -0.79}, "vibrations": "estimated", "desorption": {"log10_prefactor_per_second_at_250_C": 18.2, "log10_rate_constant_per_second": {"r²SCAN+rVV10": [11.4, 12.7, "at once"], "rev-vdW-DF2": [12.2, "at once", "at once"], "optB88-vdW": [8.3, 10.2, 11.5], "HSE06-D3(BJ)": [10.0, 11.6, 12.7], "ωB97M-V": [10.2, 11.7, 12.8], "spread": [3.9, null, null]}}}, "fastest_reaction_by_r²SCAN+rVV10_at_250_C": {"equation": "O–H* + Ru(EtCp)₂ → O–Ru(EtCp)* + EtCpH", "sort": "exchange of its EtCp with the face's O–H", "lengths_at_its_top_Å": {"O–H, parting": 1.24, "H–C, forming": 1.36, "Ru–O, forming": 2.15}, "barrier_eV": {"r²SCAN+rVV10": 2.41, "rev-vdW-DF2": 2.36, "optB88-vdW": 2.24, "HSE06-D3(BJ)": 2.63, "ωB97M-V": 2.75, "spread": "0.51 eV (21%)"}, "reaction_energy_with_the_by_product_in_the_gas_eV": {"r²SCAN+rVV10": 2.5, "rev-vdW-DF2": 2.48, "optB88-vdW": 2.11, "HSE06-D3(BJ)": 2.48, "ωB97M-V": 2.49, "spread": "0.39 eV (16%)"}, "desorption_barrier_of_the_by_product_eV": {"r²SCAN+rVV10": 1.55, "rev-vdW-DF2": 1.48, "optB88-vdW": 1.63, "HSE06-D3(BJ)": 1.36, "ωB97M-V": 1.36, "spread": "0.27 eV (17%)"}, "vibrations": "estimated", "log10_prefactor_per_second_at_250_C": 13.0}, "log10_rate_of_the_fastest_reaction_per_site_per_second": {"r²SCAN+rVV10": [-25.5, -19.9, -16.1], "rev-vdW-DF2": [-25.3, -19.7, -16.0], "optB88-vdW": [-20.8, -16.1, -13.0], "HSE06-D3(BJ)": [-25.3, -19.7, -16.2], "ωB97M-V": [-25.5, -20.2, -16.9], "spread": [4.7, 4.1, 3.9]}}}, "precursor_on_a_layer_with_one_molecule_missing": {"Co(0001)": {"note": "These take the layer as given, though r²SCAN+rVV10 doesn't show it to stay at 250 or 350 °C.", "cell": "1.47 nm², with 175 atoms in the slab and its layer, 2×2 k-points and a cutoff of 540 eV", "not_searched": ["The products of an attack at the O that anchors the inhibitor, with a ligand going to the face's Co didn't keep their bonds as DFT relaxed them."], "whole_molecule": {"held_by": "no bond or hydrogen bond, going by distances", "shortest_distances_Å": {"its H to an inhibitor's H": 2.15}, "height_of_its_Ru_above_the_undisturbed_layer's_highest_heavy_atom_Å": 3.1, "bader_charge_of_the_bound_molecule_e": 0.01, "binding_energy_eV": {"r²SCAN+rVV10": -0.52, "rev-vdW-DF2": -0.6, "optB88-vdW": -0.82, "spread": "0.30 eV (58%)"}, "vibrations": "estimated", "desorption": {"log10_rate_constant_per_second": {"r²SCAN+rVV10": ["at once", "at once", "at once"], "rev-vdW-DF2": [12.5, "at once", "at once"], "optB88-vdW": [9.8, 11.4, 12.5]}}}, "fastest_reaction_by_r²SCAN+rVV10_at_250_C": {"equation": "Ru(EtCp)₂ → C₁₄H₁₇Ru* + H*, by C–H scission", "doubts": ["Some of these results are doubtful; see the notes after them."], "sort": "scission of one of its C–H bonds", "lengths_at_its_top_Å": {"C–H, parting": 1.71}, "barrier_eV": {"r²SCAN+rVV10": 1.42, "rev-vdW-DF2": 1.29, "optB88-vdW": 1.28, "spread": "0.14 eV (10%)"}, "reaction_energy_eV": {"r²SCAN+rVV10": 0.25, "rev-vdW-DF2": 0.5, "optB88-vdW": 0.31, "spread": "0.25 eV (100%)"}, "vibrations": "estimated", "log10_prefactor_per_second_at_250_C": 12.5, "notes_on_the_results": {"doubts": ["By r²SCAN+rVV10 at 250 °C its H could return within a second, so its rate holds only if that H is carried off."]}}, "log10_rate_of_the_fastest_reaction_per_site_per_second": {"r²SCAN+rVV10": [-11.4, -9.6, -8.3], "rev-vdW-DF2": [-9.1, -7.7, -6.8], "optB88-vdW": [-6.3, -5.5, -4.9], "spread": [5.1, 4.1, 3.4]}}, "SiOCH": "The cell holds one molecule, so this is the clean surface."}, "comparison": {"about": "These are calculated steps on ideal slabs, and no forecast of whether or where a film grows, even where the methods agree. A rule that we built on such steps called 22 of 50 published cases of selective deposition rightly (44%), where always saying “no selectivity” gets 25. What follows comes from the same states as the rates above. The precursor's uptake is how often an empty site gains it for at least a second. Where the bound molecule stays that long, every collision is assumed to count, less any that a calculated saddle before that state turns back. Otherwise it's the collisions times the chance of its likeliest reaction that leaves its central atom there. It has a range where a product can fall back or carry that atom off, or where the whole molecule, if it ignored its neighbours, would fill most sites but leaves within a second, as the further step that uses that state up takes a second or no time. Where r²SCAN+rVV10 has a by-product leave within that second, its calculated exit is the further step, and gives no range. By our own criterion the inhibitor stays where a lone molecule takes the layer's form within 100 s at 100 Pa, and then can't return to the gas within a second. A form that loses an H to a metal, or an acidic one to a bare metallic nitride's N or a metal's adsorbed O (whose hop to the metal is assumed), stays instead unless it's over 0.2 eV uphill in free energy, with that H adsorbed or gone as H₂ at 0.1 Pa, and always where we lack the H's energy. The layer is then taken to be complete, unless heat removes one of its molecules, or takes one over the top of a scission on a metal (other than a β hydrogen's), within a second, which may only thin it, and the precursor then has no rate. Nor has it where a form that wouldn't last crosses such a top, or loses one of two fragments other than H, sooner than it returns to the gas. Otherwise, where no form stays the surface is taken to be clean, though a few molecules may still break there, and where only another form does, whose layer wasn't calculated, the precursor has no rate. A layer is full by our own cut-off on what a further molecule gains, and a missing molecule's site is as it was before the inhibitor came. Further bonds, cross-links and reactions of a molecule's leftover ligands are left out, and only a few sorts of loss were searched. A form that has given off a by-product is assumed not to return, though on a hydroxylated oxide it might, by taking a neighbouring OH's proton.", "the_inhibitor's_fate": {"Co(0001)": {"note": "These leave out a possible way of decomposing, which wasn't searched.", "r²SCAN+rVV10": ["stays", "thins or decomposes", "thins or decomposes"], "rev-vdW-DF2": ["may decompose", "thins or decomposes", "thins or decomposes"], "optB88-vdW": ["may decompose", "thins or decomposes", "thins or decomposes"]}, "SiOCH": {"note": "These leave out its decomposition, which has no calculated rate.", "r²SCAN+rVV10": ["stays", "stays", "stays"], "rev-vdW-DF2": ["stays", "stays", "stays"], "optB88-vdW": ["stays", "stays", "stays"], "HSE06-D3(BJ)": ["stays", "stays", "stays"], "ωB97M-V": ["stays", "stays", "stays"]}}, "log10_of_the_precursor's_uptake_on_Co(0001)_over_that_on_SiOCH": {"without the inhibitor": {"r²SCAN+rVV10": ["18.8 to 22.8", 18.6, 15.3], "rev-vdW-DF2": ["18.7 to 21.6"], "optB88-vdW": ["14.3 to 18.0", 14.1, 11.1]}}, "at_250_C": {"the inhibitor": "By r²SCAN+rVV10, on Co(0001) the inhibitor thins or decomposes, and on SiOCH it stays. On Co(0001) heat breaks up a better-held molecule of the layer in very roughly 10^-2 s (C₂H₃O₂* → C₂H₃O* + O*, +1.1 eV), though its fragments may rejoin. What that leaves can differ from the calculated gap. On SiOCH the layer that we call full hides only 12% of the face, not counting any groups of the face's own. On SiOCH no rate is given for the layer's loss by heat.", "without the inhibitor": "By r²SCAN+rVV10, on Co(0001) the precursor is taken up by reacting (Ru(EtCp)₂ → Ru(EtCp)* + EtCp*), at about 10^4 s⁻¹. On Co(0001) part of that reaction's way has no calculated top, so the rate may be too high. On SiOCH the precursor is taken up by reacting (O–H* + Ru(EtCp)₂ → O–Ru(EtCp)* + EtCpH), at under 10^-10 s⁻¹. On SiOCH part of that reaction's way has no calculated top, so the rate may be too high. Its calculated uptake is at least tenfold faster on Co(0001) by all 3 methods."}}, "run_times": {"about": "Measured hours of all the calculations that this pair draws on, most of which other records share. A card is a GPU.", "programs": ["dft", "dft", "PET-MAD-S 1.6.0", "PET-OMat-S 1.0.0", "simple-dftd3 1.7"], "r²SCAN+rVV10": {"core_hours": 3424.93, "card_hours": 1.53}, "rev-vdW-DF2": {"core_hours": 155.82}, "optB88-vdW": {"core_hours": 200.71}, "HSE06-D3(BJ)": {"core_hours": 1.26, "card_hours": 0.15}, "ωB97M-V": {"core_hours": 6.27, "card_hours": 0.33}, "searches, and other runs": {"core_hours": 906.89, "card_hours": 0.25}}}